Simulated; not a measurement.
{"formula": "LiTi3Cl8", "space_group": "Cm", "property": "refractive index and optical absorption", "method": {"name": "r²SCAN+U+rVV10 by independent particles, moved to HSE06's gap, without excitons, local fields, phonons or spin–orbit coupling", "program": "dft", "known_error": "We have no test on magnets, and in our tests on 54 other crystals with direct gaps over 1.2 eV, it missed the refractive index measured below the gap by 3% on average."}, "notes": ["HSE06 can hold up moments and open a false gap in a compound that is really a metal, as many with one d electron or a mixed valence are.", "The onsets share the error of HSE06's gap. In our tests on 44 magnetic insulators of 3d metals, HSE06 missed the measured gap, mostly an edge of absorption, by 0.7 eV on average, and was usually too wide.", "The remaining notes are on the crystal's structure and ground state.", "In our tests on five chlorides and bromides, the gap in r²SCAN with a U was up to 1.5 eV too narrow.", "r²SCAN+U+rVV10 can choose the wrong magnetic order, or give one to a crystal that really has none."], "caution": "Some of these results are doubtful; see the notes after them.", "values": {"refractive_index_at_long_wavelengths": 2.26, "electronic_permittivity": 5.12, "refractive_index_at_589_nm": 1.71, "refractive_index_at_589_nm_by_polarisation": {"along b": 1.11, "perpendicular to the ab plane": 1.85, "along a": 2.03}, "birefringence_at_long_wavelengths": 1.024, "birefringence_at_589_nm": 0.923, "abbe_number": null, "onset_of_direct_absorption_at_1_per_μm_eV": 1.03, "onset_above_band_gap_eV": 0.24, "onset_of_direct_absorption_at_10_per_μm_eV": 1.06, "direct_absorption_at_589_nm_per_μm": 0.17, "efficiency_of_an_ideal_solar_cell_0.5_μm_thick_by_direct_absorption_percent": 18.0}, "structure": {"cell": {"a": 12.676, "b": 7.135, "c": 7.208, "beta": 125.58}, "sites": [["Li", "2a", 0, 0, 0], ["Ti", "2a", 0.5081, 0, 0.0036], ["Ti", "4b", 0.2572, 0.2392, 0.0063], ["Cl", "2a", 0.2574, 0, 0.2512], ["Cl", "2a", 0.2561, 0, 0.753], ["Cl", "2a", 0.7582, 0, 0.2476], ["Cl", "2a", 0.7549, 0, 0.7714], ["Cl", "4b", 0.0168, 0.2441, 0.7719], ["Cl", "4b", 0.4971, 0.25, 0.2383]], "relaxed_in": "r²SCAN+U+rVV10 (U = 1.4 eV on Ti)", "starting_structure": "a guess, made by putting other elements into another crystal's structure, and relaxing or resizing it with learned potentials"}, "ground_state": {"method": "r²SCAN+U+rVV10", "program": "dft", "energy_above_hull_meV_per_atom": 5, "magnetic_order": "antiferromagnetic", "kind_of_order_is_decided_in_this_method": false}, "notes_on_the_results": {"notes": ["Every transition is moved up by 0.58 eV, which makes the least direct gap 0.80 eV, as in HSE06. That is also its band gap, to within 0.02 eV.", "The transition across r²SCAN+U+rVV10's least direct gap is forbidden or nearly so: its Kane energy 2|p|²/m is under 0.01 eV. No transition at that point up to 3.0 eV higher has a mean Kane energy of 1 eV.", "Some polarisation reaches 1 per μm at 1.02 eV, but from 1.98 to 2.42 eV none does, and only at 2.96 eV do they all. The first polarisation lies along b and the last nearly perpendicular to the ab plane, 90° apart. In between, the strongest absorption falls back to 0.22 per μm, at 2.36 eV.", "Up to 8 eV, the mean ε₂, smoothed by 0.1 eV, has peaks of 8.1 at 1.1 eV, 0.48 at 2.6 eV and 0.63 at 3.7 eV.", "Light of 589 nm lies above the direct gap, so the index there is the real part of a complex one, which we haven't tested and which can change fast with the wavelength. The mean index rises by 0.3994 from 656 to 486 nm, for an Abbe number of 1.8, which doesn't count, since the crystal absorbs at or near those wavelengths.", "Sunlight (AM1.5G) offers 55.5 mA/cm² above the band gap of 0.78 eV, of which a film 500 nm thick on a mirror, with no reflection at its front, absorbs 39.6. With only the radiative loss of a perfect absorber with that gap, a film's efficiency would be 18.0%. That is as uncertain as the absorption near the edge.", "The shift exceeds the gap that it corrects, so the strength of the absorption near the edge is uncertain. Where that absorption is strong, the index is uncertain too, even at long wavelengths. In a magnet one shift for all transitions is crude, and those within an ion's own shell, which colour many such crystals, are missing. Local fields would lower the index and the absorption most for light polarised perpendicular to its layers. In our tests on four layered semiconductors, that index less the one within the layers was 0.2 to 0.6 too high, so a large birefringence may be half the real one, and a small one many times too small or of the wrong sign.", "A weaker band lies below the main absorption, and the onset at 1 per μm may be either's.", "The remaining notes are on the crystal's structure and ground state.", "The crystal's relaxation moved far from the starting structure.", "The magnetic order is undecided, since the lowest states are too close to rank with confidence."]}, "run_times": {"this_property": ["HSE06 single point with band energies, 3 runs (24 atoms, 15 k-points, spin-polarised): from 69 s to 1.9 min (both of those: bands at 6 k-points) on 16 vCPUs (AMD EPYC), summing to 4.4 min.", "PBEsol+U single point, 2 runs (24 atoms, 4 k-points, spin-polarised): 9 to 11 s each on 4 vCPUs (AMD EPYC).", "PBEsol+U search for the lowest filling of the orbitals (24 atoms, 4 k-points, spin-polarised, light settings): 2.9 min on 4 vCPUs (AMD EPYC).", "r²SCAN+U+rVV10 single point with independent-particle optics (24 atoms, 108 k-points, 225 bands, k·p interpolation between the k-points, spin-polarised): 2.5 min on 16 vCPUs (AMD EPYC).", "r²SCAN+U+rVV10 single point with independent-particle optics (24 atoms, 108 k-points, 1 k-point for the optics, 60 empty bands, spin-polarised): 1.9 min on 16 vCPUs (AMD EPYC).", "Together these used 2.6 vCPU-hours."]}}